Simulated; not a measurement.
{"formula": "FePSe", "space_group": "P2_1/c", "property": "Mössbauer parameters", "of": {"nucleus": "57Fe"}, "method": {"name": "r²SCAN", "program": "dft", "known_error": "In our tests its isomer shifts missed 37 measured ones by 0.07 mm/s on average, and its splittings were typically a quarter off, but far more in FeSi, FeP and FeSe and where d orbitals are nearly degenerate."}, "notes": ["The parameters are for atoms at rest. Velocities are for the γ ray of 14.41 keV. The splitting has the sign of eQVzz, for the excited level's tabulated quadrupole moment Q of +160 mb (Stone, IAEA, INDC(NDS)-0833, 2021).", "The isomer shift is against α-iron, at room temperature, from the density at the nucleus by a straight line that is fitted to the measured shifts of 37 sites."], "caution": "The crystal's structure or ground state is in some doubt; see the notes after the results.", "values": {"sites": {"Fe": {"isomer_shift_mm_per_s": 0.17, "quadrupole_splitting_mm_per_s": -1.02, "Vzz_1e21_V_per_m2": -6.01, "asymmetry": 0.32, "Vzz_axis": "along its bonds to P and Se"}}}, "structure": {"cell": {"a": 5.71, "b": 5.684, "c": 5.768, "beta": 112.29}, "sites": [["Fe", "4e", 0.2356, 0.0077, 0.2131], ["P", "4e", 0.3578, 0.1329, 0.6202], ["Se", "4e", 0.1619, 0.6273, 0.3163]], "relaxed_in": "r²SCAN", "starting_structure": "a calculated one from the Materials Project"}, "ground_state": {"method": "r²SCAN", "program": "dft", "energy_above_hull_meV_per_atom": 124, "magnetic_order": "none"}, "notes_on_the_results": {"notes": ["By Löwdin's projections, Fe's d orbitals hold 7.05 electrons, and dxy + dx²−y² − (dxz + dyz)/2 − dz² is −0.21, with z along the axis of Vzz. These counts move charge from anions to cations, so they compare only between sites with like neighbours, and to about 0.03 electron. A positive imbalance makes Vzz more positive, but uneven p orbitals, which aren't counted, often outweigh it.", "The remaining notes are on the crystal's structure and ground state.", "Another structure of this formula, one from OQMD in space group P2_1/c too but with its atoms arranged differently, lies 121 meV per atom below the crystal.", "In the search of magnetic orders, one start lost its moments as it relaxed, and ended about 121 meV per atom below the ground state that is given, in another structure. So the crystal has a lower form.", "In r²SCAN, a gap as narrow as this crystal's is often half the real one, or less."]}, "run_times": {"this_property": ["r²SCAN single point with electric field gradients (12 atoms, 252 k-points): 18 s on 4 vCPUs (AMD EPYC).", "r²SCAN single point (12 atoms, 252 k-points): 27 s on 4 vCPUs (AMD EPYC).", "Together these used 3.0 vCPU-minutes."]}}